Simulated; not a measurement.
{"formula": "SrMg2Cu9", "space_group": "P6_3/mmc", "property": "relaxed structure and formation energy", "method": {"name": "r²SCAN", "program": "dft", "known_error": "On alloys and other crystals with few anions or none in our tests, it missed measured formation enthalpies by 0.05 eV per atom and volumes by 1.5% on average. Its competing phases and elements may have used any of our builds. Put on one zero, their energies agreed within 0.13 meV per atom in nine of ten, but about one magnetic run in fifty ended in another state."}, "notes": ["A learned potential took the relaxation's first steps, and DFT finished it. No distortion of lower symmetry was looked for, except any that an order of spins or orbitals brings, so the crystal may be unstable against one.", "The hull is built from a list of measured and predicted phases of these elements, in the same method. Most of those were relaxed by a learned potential and then loosely by DFT, which in a few left the potential's cell as it was.", "In our tests the cohesive energies of 22 transition metals missed by 0.4 eV per atom on average, and a compound carries its elements' errors in proportion.", "The states at the Fermi level are averaged over about 0.1 eV.", "A label such as Cu1 counts that element's sites, in the structure's order.", "The formation energy is relative to fcc Sr (ferromagnetic in r²SCAN, unlike the real metal; the moments lower that metal by about 8 meV per Sr atom), hcp Mg and fcc Cu.", "Our list of phases has no other structure of this formula, so none was compared."], "values": {"formation_energy_eV_per_atom": -0.084, "energy_above_hull_meV_per_atom": 3, "cohesive_energy_eV_per_atom": 3.44, "band_gap_eV": 0.0, "states_at_fermi_level_per_eV_per_atom": 0.36, "unenhanced_sommerfeld_coefficient_mJ_per_K2_per_mol_of_atoms": 0.85, "density_g_per_cm3": 6.63, "volume_Å3_per_atom": 14.78, "magnetic_order": "none", "dimensions_of_bonding": 3, "is_polar": false, "nearest_neighbours_Å": {"Cu–Cu": 2.45, "Mg–Cu": 2.84, "Sr–Cu": 2.92}, "neighbours": {"Sr": "18 Cu (6 at 2.92 and 12 at 3.26 Å) and 2 Mg at 3.52 Å", "Mg": "12 Cu (3 at 2.84, 6 at 2.92 and 3 at 2.96 Å), 3 Mg at 3.08 Å and 1 Sr at 3.52 Å", "Cu1": "6 Cu at 2.45 Å and 6 Mg at 2.96 Å [icosahedron]", "Cu2": "9 Cu (6 at 2.53 and 3 at 2.92 Å) and 3 Sr at 2.92 Å", "Cu3": "9 Cu (6 at 2.51 and 3 at 2.92 Å) and 3 Sr at 2.92 Å", "Cu4": "7 Cu at 2.45 to 2.55 Å, 3 Mg (1 at 2.84 and 2 at 2.92 Å) and 2 Sr at 3.26 Å [icosahedron]"}, "lowest_mixture_of_other_formulas": [{"formula": "MgCu2", "space_group": "Fd-3m", "share_of_atoms": 0.5, "formation_energy_eV_per_atom": -0.126, "structure_is_from": "the Materials Project"}, {"formula": "SrCu3", "space_group": "R-3m", "share_of_atoms": 0.267, "formation_energy_eV_per_atom": -0.062, "structure_is_from": "OQMD"}, {"formula": "SrCu13", "space_group": "Fm-3c", "share_of_atoms": 0.233, "formation_energy_eV_per_atom": -0.031, "structure_is_by_analogy": true}], "energy_above_that_mixture_meV_per_atom": 3}, "structure": {"cell": {"a": 5.057, "c": 16.015}, "sites": [["Sr", "2c", "1/3", "2/3", 0.25], ["Mg", "4f", "1/3", "2/3", 0.0305], ["Cu", "2a", 0, 0, 0], ["Cu", "2b", 0, 0, 0.25], ["Cu", "2d", "1/3", "2/3", 0.75], ["Cu", "12k", 0.1682, 0.3364, 0.6219]], "relaxed_in": "r²SCAN", "before_relaxation": {"source": "a calculated one from the Open Quantum Materials Database", "space_group": "P6_3/mmc", "cell": {"a": 5.093, "c": 16.217}, "sites": [["Sr", "2c", "1/3", "2/3", 0.25], ["Mg", "4f", "1/3", "2/3", 0.0318], ["Cu", "2a", 0, 0, 0], ["Cu", "2b", 0, 0, 0.25], ["Cu", "2d", "1/3", "2/3", 0.75], ["Cu", "12k", 0.1682, 0.3364, 0.6218]]}}, "notes_on_the_results": {"notes": ["The relaxed crystal is itself among the listed phases, one from OQMD.", "No lower state came from starting with parallel spins."]}, "run_times": {"relaxation_and_ground_state": ["The learned potential PET-MAD, first guess at the structure, which DFT may not use (24 atoms): 14 s on 4 vCPUs (AMD EPYC).", "r²SCAN single point, 4 runs (24 atoms): from 21 s (50 k-points, spin-polarised) to 57 s (400 k-points) on 4 vCPUs, summing to 2.0 min.", "r²SCAN single point (24 atoms, 147 k-points, spin-polarised, light settings): 9 s on 16 vCPUs (AMD EPYC).", "r²SCAN relaxation, 2 runs (24 atoms, 4 steps): 12 s (192 k-points) and 19 s (400 k-points) on 16 vCPUs (AMD EPYC).", "r²SCAN single point with band energies (24 atoms, 192 k-points, bands at 78 k-points): 18 s on 16 vCPUs (AMD EPYC).", "Together these used 25 vCPU-minutes."]}}